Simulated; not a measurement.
{"formula": "V2ZnC", "space_group": "P6_3/mmc", "property": "orbital make-up of the electronic states", "method": {"name": "r²SCAN, with Löwdin's projections of the states", "program": "our DFT code", "known_error": "In our tests on 61 crystals, our DFT code and VASP agreed within 0.05 eV on a centre and 1 point on a share nine times in ten, but another choice of orbitals often changes a share by 10 to 60% of itself, and typically moves a centre by 0.1 eV, or by 0.3 for an early metal's d and 0.7 for a metal's p."}, "notes": ["Our DFT code projects the states on free atoms' orbitals, made orthogonal by Löwdin's method, and our own script averages over energy, so counts and shares are approximate.", "A shell's centre is the mean energy of the middle 80% of its filled states, over all its element's atoms, and its marks are the means around their 10% and 90% points. Its count includes its share of the bonds, so a formally empty shell has one too.", "In our tests against measurement (in arXiv:1505.05245 and arXiv:2007.11150), r²SCAN put the d states of Zn and Cd 1.6 to 3.2 eV too high.", "Energies are from the Fermi level, and states are counted down to −17 eV. A shell may have gaps between its marks, so its centre is a mean and needn't be a level. Weight in a distant band can pull a mark far out, and the centre too.", "Densities of states are of both spins, and are converged to about 5%, except beside narrow peaks and in dips. Those at the Fermi level are averaged over about 0.1 eV, so beside a steep edge they take in its tail.", "The rest of the states lies in shells that aren't named, such as most elements' outer s, or in no orbital, as between the atoms. Most metals' empty p shells aren't projected on, so their neighbours' counts and shares take in part of that weight."], "values": {"filled_shells": {"V 3d": {"electrons_per_atom": 4.0, "centre_eV": -2.35, "lower_mark_eV": -6.3, "upper_mark_eV": -0.4}, "Zn 3d": {"electrons_per_atom": 9.9, "centre_eV": -6.9, "lower_mark_eV": -7.2, "upper_mark_eV": -6.5}, "C 2p": {"electrons_per_atom": 3.3, "centre_eV": -4.53, "lower_mark_eV": -6.1, "upper_mark_eV": -3.2}}, "states_at_the_fermi_level_per_eV_per_atom": 0.42, "mean_states_per_eV_per_atom_in_ranges_from_the_fermi_level": {"−1.5 to 0 eV": 0.72, "−0.3 to 0 eV": 0.62, "0 to 0.3 eV": 0.37, "0 to 1.5 eV": 0.66}, "shares_at_the_fermi_level_percent": {"V 3d": 90, "C 2p": 1, "Zn 3d": 1, "the rest": 8}, "states_at_the_fermi_level_per_eV_per_atom_of_its_element": {"V 3d": 0.75, "Zn 3d": 0.013, "C 2p": 0.024}}, "structure": {"cell": {"a": 2.892, "c": 13.023}, "sites": [["V", "4f", "1/3", "2/3", 0.5843], ["Zn", "2c", "1/3", "2/3", 0.25], ["C", "2a", 0, 0, 0]], "relaxed_in": "r²SCAN", "starting_structure": "a calculated one, made by putting other elements into a structure from the Materials Project or the Crystallography Open Database and relaxing it with the learned potential PET-OMat"}, "ground_state": {"method": "r²SCAN", "program": "our DFT code", "energy_above_hull_meV_per_atom": 6, "magnetic_order": "none"}, "notes_on_the_results": {"notes": ["Within 1.5 eV of the Fermi level the density of states, per eV and atom and averaged over about 0.1 eV, is highest (1.07) at −1.15 eV. It stays above half of that from −1.88 to −0.08 eV, which reaches beyond those 1.5 eV. Within 1.5 eV of the Fermi level it is lowest (0.36) at +0.10 eV."]}, "run_times": {"this_property": ["Our DFT code, r²SCAN single point with density of states (8 atoms, 588 k-points, 3,380-point k-mesh for the density of states): 22 s on 4 vCPUs (AMD EPYC)."]}}